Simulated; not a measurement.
{"formula": "V6GaSi", "space_group": "Amm2", "property": "Bader charges", "method": {"name": "r²SCAN, with Bader's analysis of the density", "program": "our DFT code", "known_error": "In our tests on over 100 crystals, our DFT code's and VASP's mean charges of an element differed by 0.01 e in the median, and by about 0.3 e at most, in perchlorates, where our DFT code's match a calculation with all the electrons."}, "notes": ["Sites are numbered by element in the order of the structure's list, and are given only where an element's atoms differ by 0.05 e or more.", "A Bader charge is not an oxidation state: in a salt it's usually smaller, and in an alloy it also counts how the atoms share the space.", "Our own script averages the atoms' charges, and gives any maximum of the density on a bond between two like atoms of a non-metal or metalloid to those atoms.", "Electrons between the atoms, as in an electride, count as an atom's unless the density has a maximum there."], "caution": "The crystal's structure or ground state is in some doubt; see the notes after the results.", "values": {"mean_charges_e": {"V": 0.41, "Ga": -1.07, "Si": -1.42}, "charges_of_unlike_sites_e": {"V1": 0.36, "V2": 0.35, "V3": 0.45, "V4": 0.44}, "mean_basin_volumes_Å3": {"V": 11.8, "Ga": 16.7, "Si": 18.1}}, "structure": {"cell": {"a": 4.273, "b": 5.655, "c": 8.76}, "sites": [["V", "2a", 0, 0, 0], ["V", "2b", 0.5, 0, 0.2649], ["V", "4d", 0, 0.2422, 0.7405], ["V", "4e", 0.5, 0.2474, 0.5272], ["Ga", "2a", 0, 0, 0.478], ["Si", "2b", 0.5, 0, 0.7889]], "relaxed_in": "r²SCAN", "starting_structure": "a calculated one from the Alexandria database"}, "ground_state": {"method": "r²SCAN", "program": "our DFT code", "energy_above_hull_meV_per_atom": 49, "magnetic_order": "antiferromagnetic"}, "notes_on_the_results": {"notes": ["The remaining notes are on the crystal's structure and ground state.", "Another structure of this formula, one from the Materials Project in space group Pm-3, lies 22 meV per atom below the crystal.", "DFT often gives a metal weak moments that the real one lacks, so this one's may not be real."]}, "run_times": {"this_property": ["Our DFT code, r²SCAN single point with Bader charges (8 atoms, 768 k-points, spin-polarised): 1.7 min on 16 vCPUs (AMD EPYC)."]}}